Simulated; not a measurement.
{"formula": "SrPdBr4", "space_group": "I-4m2", "property": "refractive index and optical absorption", "method": {"name": "r²SCAN+rVV10 by independent particles, moved to HSE06's gap, without excitons, local fields, phonons or spin–orbit coupling", "program": "dft", "known_error": "In our tests on 54 crystals with direct gaps over 1.2 eV, it missed the refractive index measured below the gap by 3% on average, while Abbe numbers were about a quarter too high, and absorption near the edge was often only half the measured."}, "notes": ["The onsets share the error of HSE06's gap. In our tests on nine compounds of Pd, Pt or Ir without moments, none an oxide, fluoride or chloride, HSE06 missed the measured gap by 0.3 eV on average, either way.", "Coordinates of k are in the reciprocal axes of the conventional cell.", "The remaining notes are on the crystal's structure and ground state.", "In our tests on compounds of Rh, Ir, Pd, Pt or Au with oxygen or a halogen, the gap in r²SCAN+rVV10 was typically 30 to 50% narrower than HSE06's, which may itself be too wide."], "values": {"refractive_index_at_long_wavelengths": 1.96, "electronic_permittivity": 3.85, "refractive_index_at_589_nm": 2.05, "refractive_index_at_589_nm_by_polarisation": {"across c": 2.18, "along c": 1.78}, "birefringence_at_long_wavelengths": 0.32, "birefringence_at_589_nm": 0.398, "abbe_number": null, "onset_of_direct_absorption_at_1_per_μm_eV": 2.81, "onset_above_band_gap_eV": 0.62, "onset_of_direct_absorption_at_10_per_μm_eV": 3.64, "direct_absorption_at_589_nm_per_μm": 0, "efficiency_of_an_ideal_solar_cell_0.5_μm_thick_by_direct_absorption_percent": 5.8}, "structure": {"cell": {"a": 7.159, "c": 7.584}, "sites": [["Sr", "2a", 0, 0, 0], ["Pd", "2c", 0, 0.5, 0.25], ["Br", "8h", 0.2416, 0.7416, 0.25]], "relaxed_in": "r²SCAN+rVV10", "starting_structure": "a calculated one from the Alexandria database"}, "ground_state": {"method": "r²SCAN+rVV10", "program": "dft", "energy_above_hull_meV_per_atom": 78, "magnetic_order": "none"}, "notes_on_the_results": {"notes": ["Every transition is moved up by 1.05 eV, which makes the least direct gap 2.26 eV, as in HSE06. The band gap in HSE06 is 2.19 eV, and without phonons nothing is absorbed between the two.", "The transition across r²SCAN+rVV10's least direct gap, at the zone-boundary point k = (0.5, 0.5, 0), is forbidden or nearly so: its Kane energy 2|p|²/m is under 0.01 eV. The first transition at that point whose mean Kane energy is 1 eV or more lies 2.13 eV higher.", "Direct absorption that is under 1 per μm, but can still matter in a thick piece, begins at the least direct gap of 2.26 eV.", "Some polarisation reaches 1 per μm at 2.78 eV, and at 2.87 eV all of them do, a spread of 0.09 eV. By axis, it is first reached at 2.87 eV across c and 2.78 eV along c.", "Up to 9 eV, the mean ε₂, smoothed by 0.1 eV, has a peak of 3.3 at 5.1 eV.", "The mean index rises by 0.0914 from 656 to 486 nm, for an Abbe number of 11.5, which doesn't count, since the crystal absorbs at or near those wavelengths.", "Sunlight (AM1.5G) offers 10.8 mA/cm² above the band gap of 2.19 eV, of which a film 500 nm thick on a mirror, with no reflection at its front, absorbs 3.4 by direct transitions. With only the radiative loss of a perfect absorber with that gap, a film's efficiency would be 5.8%."]}, "run_times": {"this_property": ["HSE06 single point with band energies (6 atoms, 5×5×5 k-mesh, bands at 4 k-points): 30 s on 16 vCPUs (Intel Xeon).", "r²SCAN+rVV10 single point with independent-particle optics (6 atoms, 5×5×5 k-mesh, 73 bands, k·p interpolation between the k-points): 47 s on 4 vCPUs (Intel Xeon).", "r²SCAN+rVV10 single point with independent-particle optics (6 atoms, 5×5×5 k-mesh, 1 k-point for the optics, 21 empty bands): 26 s on 4 vCPUs (Intel Xeon).", "Together these used 13 vCPU-minutes."]}}